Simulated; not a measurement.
{"formula": "PrNi2Sb2", "space_group": "P4/nmm", "property": "Bader charges", "method": {"name": "r²SCAN, with Bader's analysis of the density", "program": "our DFT code", "known_error": "In our tests on ten compounds of lanthanides with 4f in the core, our DFT code's charge on the lanthanide was 0.03 to 0.08 e higher than VASP's, and no other element's differed by more."}, "notes": ["Sites are numbered by element in the order of the structure's list, and are given only where an element's atoms differ by 0.05 e or more.", "A Bader charge is not an oxidation state: in a salt it's usually smaller, and in an alloy it also counts how the atoms share the space.", "Our own script averages the atoms' charges, and gives any maximum of the density on a bond between two like atoms of a non-metal or metalloid to those atoms.", "Electrons between the atoms, as in an electride, count as an atom's unless the density has a maximum there.", "The values leave out spin–orbit coupling.", "The remaining notes are on the crystal's structure and ground state.", "Pr is calculated as trivalent, with its 4f electrons held in the core, so their moment and levels are left out. Its PAW file is pslibrary's, regenerated with an added f projector that was set by agreement with VASP.", "The ground state's values with spin–orbit coupling are our DFT code's without it, plus the changes that VASP finds in r²SCAN, since our DFT code can't add it with our PAW files that hold 4f electrons in the core."], "caution": "The crystal's structure or ground state is in some doubt; see the notes after the results.", "values": {"mean_charges_e": {"Pr": 1.56, "Ni": -0.42, "Sb": -0.36}, "charges_of_unlike_sites_e": {"Ni1": -0.37, "Ni2": -0.48, "Sb1": -0.22, "Sb2": -0.5}, "mean_basin_volumes_Å3": {"Pr": 21.0, "Ni": 15.2, "Sb": 24.1}}, "structure": {"origin_choice": 2, "cell": {"a": 4.47, "c": 9.979}, "sites": [["Pr", "2c", 0.25, 0.25, 0.239], ["Ni", "2a", 0.75, 0.25, 0], ["Ni", "2c", 0.25, 0.25, 0.6222], ["Sb", "2b", 0.75, 0.25, 0.5], ["Sb", "2c", 0.25, 0.25, 0.8745]], "relaxed_in": "r²SCAN", "starting_structure": "a calculated one from the Materials Project"}, "ground_state": {"method": "r²SCAN", "program": "our DFT code", "energy_above_hull_meV_per_atom": 0, "magnetic_order_without_4f_moments": "none"}, "notes_on_the_results": {"notes": ["The remaining notes are on the crystal's structure and ground state.", "Learned potentials relaxed some other structures of this formula and put them higher, and DFT didn't calculate them, so one may still be lower."]}, "run_times": {"this_property": ["Our DFT code, r²SCAN single point with Bader charges (10 atoms, 432 k-points): 42 s on 4 vCPUs (AMD EPYC)."]}}